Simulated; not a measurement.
{"formula": "TiB2", "space_group": "P6/mmm", "property": "orbital make-up of the electronic states", "method": {"name": "r²SCAN, with Löwdin's projections of the states", "program": "our DFT code", "known_error": "In our tests on 61 crystals, our DFT code and VASP agreed within 0.05 eV on a centre and 1 point on a share nine times in ten, but another choice of orbitals often changes a share by 10 to 60% of itself, and typically moves a centre by 0.1 eV, or by 0.3 for an early metal's d and 0.7 for a metal's p."}, "notes": ["Our DFT code projects the states on free atoms' orbitals, made orthogonal by Löwdin's method, and our own script averages over energy, so counts and shares are approximate.", "A shell's centre is the mean energy of the middle 80% of its filled states, over all its element's atoms, and its marks are the means around their 10% and 90% points. Its count includes its share of the bonds, so a formally empty shell has one too.", "Energies are from the Fermi level, and states are counted down to −17 eV. A shell may have gaps between its marks, so its centre is a mean and needn't be a level. Weight in a distant band can pull a mark far out, and the centre too.", "Densities of states are of both spins, and are converged to about 5%, except beside narrow peaks and in dips. Those at the Fermi level are averaged over about 0.1 eV, so beside a steep edge they take in its tail.", "The rest of the states lies in shells that aren't named, such as most elements' outer s, or in no orbital, as between the atoms. Most metals' empty p shells aren't projected on, so their neighbours' counts and shares take in part of that weight."], "structure": {"cell": {"a": 3.025, "c": 3.222}, "sites": [["Ti", "1a", 0, 0, 0], ["B", "2d", "1/3", "2/3", 0.5]], "relaxed_in": "r²SCAN", "starting_structure": "a measured one from the Crystallography Open Database"}, "values": {"filled_shells": {"Ti 3d": {"electrons_per_atom": 2.9, "centre_eV": -3.29, "lower_mark_eV": -8.2, "upper_mark_eV": -1.0}, "B 2p": {"electrons_per_atom": 2.6, "centre_eV": -5.29, "lower_mark_eV": -10.1, "upper_mark_eV": -2.6}}, "states_at_the_fermi_level_per_eV_per_atom": 0.12, "mean_states_per_eV_per_atom_in_ranges_from_the_fermi_level": {"−1.5 to 0 eV": 0.16, "−0.3 to 0 eV": 0.076, "0 to 0.3 eV": 0.16, "0 to 1.5 eV": 0.3}, "shares_at_the_fermi_level_percent": {"Ti 3d": 82, "B 2p": 17, "the rest": 2}, "states_at_the_fermi_level_per_eV_per_atom_of_its_element": {"Ti 3d": 0.3, "B 2p": 0.031}}, "ground_state": {"method": "r²SCAN", "program": "our DFT code", "energy_above_hull_meV_per_atom": 0, "magnetic_order": "none"}, "notes_on_the_results": {"notes": ["Within 1.5 eV of the Fermi level the density of states, per eV and atom and averaged over about 0.1 eV, is highest (0.53) at the upper end of that range. Within 1.5 eV of the Fermi level it is lowest (0.061) at −0.25 eV."]}, "run_times": {"this_property": ["Our DFT code, r²SCAN single point with density of states (3 atoms, 1,859 k-points, 12,500-point k-mesh for the density of states): 5 s on 4 vCPUs (AMD EPYC)."]}}